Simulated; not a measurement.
{"formula": "In5GaSn4", "space_group": "P4/mmm", "property": "Mössbauer parameters", "of": {"nucleus": "119Sn"}, "method": {"name": "r²SCAN", "program": "dft", "known_error": "In our tests its isomer shifts missed 27 measured ones by 0.12 mm/s on average, and its splittings were typically a quarter off, and too large for tin(II)."}, "notes": ["The parameters are for atoms at rest. Velocities are for the γ ray of 23.87 keV. The splitting has the sign of eQVzz, for the excited level's tabulated quadrupole moment Q of −132 mb (Stone, IAEA, INDC(NDS)-0833, 2021). A site's number counts its element's sites in the structure's order.", "The isomer shift is against CaSnO₃ or SnO₂, from the density at the nucleus by a straight line that is fitted to the measured shifts of 27 sites. How well it ranks similar crystals hasn't been tested.", "Spin–orbit coupling is left out, which can move the gradients at and beside In and Sn. In our tests it moved some heavy elements' by next to nothing, and Bi's in Bi₂Se₃ by over half.", "The remaining notes are on the crystal's structure and ground state.", "r²SCAN puts grey tin, the reference for Sn, about 0.1 eV per atom too far below white tin, the metal (against the real difference in Mehl et al., arXiv:2010.07168). So a metal's formation energy can be about 0.1 eV too high for each Sn atom, as our fit to measured intermetallics also finds, with a wide scatter. That changes its energy above the hull only where elemental Sn is a competing phase."], "values": {"sites": {"Sn1": {"isomer_shift_mm_per_s": 2.83, "quadrupole_splitting_mm_per_s": -0.1, "Vzz_1e21_V_per_m2": 1.18, "asymmetry": 0, "Vzz_axis": "along c (towards a neighbouring Sn)"}, "Sn2": {"isomer_shift_mm_per_s": 2.79, "quadrupole_splitting_mm_per_s": 0.03, "Vzz_1e21_V_per_m2": -0.3, "asymmetry": 0, "Vzz_axis": "along c (towards a neighbouring Ga)"}}, "mean_isomer_shift_mm_per_s": 2.81}, "structure": {"cell": {"a": 4.063, "c": 15.846}, "sites": [["In", "1a", 0, 0, 0], ["In", "2g", 0, 0, 0.2028], ["In", "2g", 0, 0, 0.4049], ["Ga", "1d", 0.5, 0.5, 0.5], ["Sn", "2h", 0.5, 0.5, 0.1035], ["Sn", "2h", 0.5, 0.5, 0.3133]], "relaxed_in": "r²SCAN", "starting_structure": "a calculated one from the Alexandria database"}, "ground_state": {"method": "r²SCAN", "program": "dft", "energy_above_hull_meV_per_atom": 128, "magnetic_order": "none"}, "notes_on_the_results": {"notes": ["At Sn1, a coarser mesh of k-points changes the quadrupole splitting by 0.02 mm/s.", "By Löwdin's projections, Sn1's valence shell holds 1.58 s and 2.29 p electrons, of which the p orbital along the axis of Vzz holds 0.76 electrons, and the two across it 0.77 each on average; Sn2's valence shell holds 1.55 s and 2.29 p electrons, of which the p orbital along the axis of Vzz holds 0.76 electrons, and the two across it 0.76 each on average. These counts move charge from anions to cations, so they compare only between sites with like neighbours, and to about 0.03 electron. In our tests an imbalance of under 0.2 electron followed the gradient poorly. In a few test crystals an s electron was worth about +3.6 mm/s of shift, and a p electron −0.4."]}, "run_times": {"this_property": ["r²SCAN single point with electric field gradients, 2 runs (10 atoms): 10 s (726 k-points) and 17 s (1,536 k-points) on 16 vCPUs (AMD EPYC).", "r²SCAN single point (10 atoms, 324 k-points): 22 s on 4 vCPUs (AMD EPYC).", "Together these used 8.7 vCPU-minutes."]}}